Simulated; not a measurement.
{"formula": "SrNiO3", "space_group": "P6_3/mmc", "property": "large polarons", "method": {"name": "r²SCAN+U (U = 2.4 eV on Ni), by Fröhlich's model and Feynman's solution of it, from the band masses, the Born charges and the vibrations at Γ", "program": "dft", "known_error": "In our tests on six simple semiconductors and halides, the electrons' coupling lay within 20% of the value that follows from measurements in five (listed by Devreese, arXiv:cond-mat/0004497) and was half of it in CuCl (whose measured phonon we took from memory), and holes, edges of d or f bands and compounds of Pb, Bi or Po weren't tested."}, "notes": ["The remaining notes are on the crystal's structure and ground state.", "In a compound of low-spin Fe, Co or Ni without moments, the gap in r²SCAN+U can be too wide as well as too narrow."], "caution": "Some of these results are doubtful; see the notes after them.", "values": {"electron_frohlich_coupling": null, "electron_polaron_binding_meV": null, "electron_polaron_mass_m_e": null, "hole_frohlich_coupling": null, "hole_polaron_binding_meV": null, "hole_polaron_mass_m_e": null, "mean_longitudinal_polar_phonon_meV": null}, "structure": {"cell": {"a": 5.379, "c": 4.734}, "sites": [["Sr", "2c", "1/3", "2/3", 0.25], ["Ni", "2a", 0, 0, 0], ["O", "6h", 0.8459, 0.6918, 0.25]], "relaxed_in": "r²SCAN+U (U = 2.4 eV on Ni)", "starting_structure": "a calculated one from the Materials Cloud three-dimensional crystals database, as copied in the data set Massive Atomic Diversity"}, "ground_state": {"method": "r²SCAN+U", "program": "dft", "energy_above_hull_meV_per_atom": 17, "magnetic_order": "none"}, "notes_on_the_results": {"notes": ["A vibration at Γ is imaginary, at 46i cm⁻¹, so the crystal would distort. That vibration's kinetic energy is 55% Sr, 23% Ni and 22% O. The model can't be solved with that vibration. ε∞, which doesn't depend on the vibrations, is 5.62.", "The remaining notes are on the crystal's structure and ground state.", "The crystal lies 17 meV per atom above another structure of this formula, one from our own calculations in space group Pnma."]}, "run_times": {"this_property": ["r²SCAN+U DFPT Γ-point phonons, permittivity and Born charges with their ground state (10 atoms, 150 k-points, 6×6×6 k-mesh for the field's response in a reduced basis): 3.2 min on 16 vCPUs (AMD EPYC).", "r²SCAN+U single point with band energies, 3 runs (10 atoms, 392 k-points): from 11 s (bands at 42 k-points) to 24 s (bands at 106 k-points) on 4 vCPUs, summing to 46 s.", "Together these used 55 vCPU-minutes."]}}